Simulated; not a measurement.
{"material": "amorphous SiO₂/largely crystalline HfO₂ with an oxide layer of 75% Al and 25% Sr", "family": "dipole layers between amorphous silica and largely crystalline hafnia", "design": {"dopant": "Al", "codopant": "Sr", "share": 25}, "added_cations_1e14_per_cm2": {"Al": 5.44, "Sr": 1.81}, "method": "Learned potentials made this structure. NEP89 quenched the two films, and PET-MAD relaxed them, and then, with every mass set to 25 u, melted the middle of the stack at 5000 K, held it at 3200 K for 4.5 ps, cooled it to 1400 K in 9 ps and then to 100 K, and relaxed it. r²SCAN at 500 eV (PAW, Γ point, dipole correction) then relaxed it for up to 12 steps, towards 0.12 eV/Å. Atoms tagged 0 stayed where the potentials put them, and those tagged 2 moved as one body. The undoped stacks' and crystalline oxides' values were calculated beforehand in the DFT code, with the same PAW files. A threshold shift is the vacuum step of a blank, which is the same stack with a layer of HfO₂, less this stack's.", "check_against_measurements": "This method missed its check: for six elements, differences between mean shifts were 0.32 V off, where 0.25 was allowed and predicting no change gives 0.44. That supports a large change's direction, and not its size. The other quantities are unchecked. Measured with Al alone, in other stacks: +40 mV for each 10¹⁴/cm² (Suarez-Segovia et al., IEEE Electron Device Letters), and +0.12 V for 0.56 nm of its oxide (Zheng et al., IEEE Transactions on Electron Devices, 2022). Measured with Sr alone, in other stacks: the most negative of five caps of unknown dose (Kirsch et al., Applied Physics Letters, 2008), whose shifts were 0.25 to 0.6 V in size (Sivasubramani et al., VLSI Symposium 2007).", "limits": "There is no silicon channel, gate metal or fixed charge, and the layer was put at the interface by hand. The potentials have no explicit long-range electrostatics. PET-MAD's energies favour large dipoles more than r²SCAN's do, so it probably exaggerates differences between layers. The slab's free faces can set its gap. The melt's height is fixed by an assumed volume for each oxide, which the added thickness mostly repeats.", "note": "This is one small glass. Its step scatters from glass to glass by 0.6 to 1.2 V, depending on the layer, so only the mean of many is a prediction. A state's shares are as the DFT code divides it among the atoms, and another division would give other shares.", "zero_of_the_shifts": "The blank only adds HfO₂ to HfO₂, which should shift nothing, yet its vacuum step lies 0.26 ± 0.05 V from that of the stack with no layer, for an unknown cause. So the zero of these shifts is unsure by about that much, and those from the blank were mostly more negative than the measured ones. This layer's mean shift is negative from the blank and positive from the stack with no layer, so the calculation doesn't show which way it moves a threshold.", "threshold_shift_of_all_cells_V": {"mean": -0.218, "standard_error": 0.081, "cells": 128, "mean_from_the_stack_with_no_layer": 0.046}, "r2SCAN": {"vacuum_step_hafnia_less_silica_eV": -0.723, "slab_gap_eV": 3.943, "highest_filled_state_shares": {"Si": 0.04, "O": 0.94, "Hf": 0.0, "Al": 0.0, "Sr": 0.02}, "lowest_empty_state_shares": {"Si": 0.09, "O": 0.56, "Hf": 0.25, "Al": 0.02, "Sr": 0.08}, "threshold_shift_V": -0.238, "largest_force_left_eV_per_angstrom": 0.08, "dopants": {"Al": {"effective_coordination_number": 3.94, "oxygen_bond_angstrom": 1.775, "share_of_its_oxygens_on_Si": 0.37, "share_of_its_oxygens_on_Hf": 0.53}, "Sr": {"effective_coordination_number": 3.81, "oxygen_bond_angstrom": 2.516, "share_of_its_oxygens_on_Si": 0.67, "share_of_its_oxygens_on_Hf": 0.67}}, "Si_O_Si_bridges": 40, "oxygens_on_one_Si": 16, "O_O_bonds": 0}, "structure_from_the_learned_potentials": {"cell_angstrom": [10.5, 10.5, 28.0], "elements": "Si O Si O O Si Si O Si O O O O Si O Si O O O O Si O Si O O Si Si Si O O O O Si O O Si O O O Si O O O Si O Si O O O O O O O Si Si O O O O O O O Si Si Si O Si O O Si O O Hf Hf Hf Hf Hf O O O Hf Hf O Hf Hf O O O O O O Hf O O O O O O Hf Hf O Hf O O O O O O Hf O O O Hf O Hf O Hf Hf O O O O O Hf O Hf O O O O O Hf Hf O Hf Hf O O O O O O O O Al Al Al O O O O O Al O Al O Sr Al O O O O Sr", "tags": "1111001010010000000001011110000101010010101000101011001100011111111100112221222221112211211212121111121211121212221211212212121212211221211121221111111111111111111", "positions_angstrom": [[7.119, 4.788, 8.844], [6.711, 2.985, 11.465], [10.151, 7.843, 10.868], [6.274, 10.273, 16.922], [0.617, 8.298, 5.513], [5.634, 7.336, 8.194], [5.669, 4.292, 11.145], [6.863, 6.361, 8.644], [0.201, 1.565, 18.085], [8.092, 10.269, 7.59], [0.619, 5.64, 5.649], [4.862, 7.86, 9.529], [3.835, 1.949, 5.023], [0.667, 4.243, 6.479], [4.625, 6.351, 7.368], [8.202, 0.136, 5.995], [4.425, 3.103, 7.265], [7.179, 9.641, 5.183], [0.771, 4.534, 8.078], [8.822, 2.155, 8.224], [4.677, 1.736, 8.103], [5.725, 4.34, 9.526], [8.435, 2.931, 6.857], [0.361, 9.11, 10.193], [8.803, 3.589, 12.869], [2.589, 4.624, 10.958], [0.833, 2.133, 10.623], [1.352, 7.004, 6.109], [7.817, 1.752, 5.872], [5.42, 7.312, 5.022], [9.778, 3.491, 6.157], [10.466, 6.528, 9.941], [3.579, 0.453, 5.666], [8.94, 8.877, 14.277], [2.006, 3.444, 6.046], [3.649, 8.545, 10.383], [9.753, 10.49, 5.515], [1.272, 7.04, 7.743], [2.781, 7.635, 11.369], [5.799, 8.831, 5.588], [4.329, 9.561, 11.463], [2.869, 7.014, 5.561], [1.676, 3.444, 10.326], [7.788, 0.97, 8.638], [6.238, 1.427, 8.427], [0.658, 9.84, 6.011], [1.406, 1.71, 12.106], [2.009, 0.063, 5.456], [8.265, 4.435, 10.011], [0.725, 9.852, 7.62], [6.752, 9.926, 12.373], [0.008, 0.794, 14.537], [3.978, 0.544, 7.244], [3.627, 3.347, 5.869], [8.341, 3.416, 11.315], [1.013, 1.002, 9.528], [5.976, 8.555, 7.181], [4.214, 4.76, 5.27], [7.401, 4.099, 7.38], [8.649, 8.459, 11.175], [5.798, 4.9, 14.72], [3.988, 1.766, 9.53], [9.211, 10.453, 14.147], [1.114, 5.917, 8.895], [8.084, 9.988, 11.49], [4.069, 4.008, 11.416], [1.249, 9.95, 9.13], [9.747, 2.504, 10.96], [4.566, 9.791, 5.105], [4.319, 6.324, 5.765], [7.995, 0.39, 10.146], [2.51, 5.656, 9.687], [6.775, 4.418, 21.446], [9.362, 2.665, 22.545], [4.112, 9.667, 22.538], [2.359, 4.162, 17.596], [9.364, 9.664, 22.542], [8.216, 0.918, 22.97], [5.366, 6.166, 20.962], [2.644, 6.167, 21.158], [1.528, 4.418, 21.449], [7.618, 6.962, 17.839], [3.86, 4.505, 19.068], [10.434, 2.395, 13.3], [9.362, 6.164, 22.544], [5.406, 4.42, 22.921], [6.036, 7.756, 13.705], [1.328, 4.509, 19.321], [0.156, 7.92, 22.911], [0.474, 3.741, 14.524], [9.325, 2.278, 18.608], [1.529, 7.918, 21.441], [2.75, 9.408, 9.338], [8.214, 4.418, 22.973], [1.366, 7.76, 19.338], [0.155, 4.413, 22.919], [6.193, 5.53, 11.987], [1.34, 2.367, 17.24], [4.548, 6.527, 19.035], [0.226, 6.112, 18.806], [4.159, 0.988, 18.423], [6.778, 7.913, 21.443], [2.081, 6.09, 17.118], [2.641, 2.67, 21.161], [6.674, 4.176, 19.35], [2.377, 7.457, 14.306], [8.79, 5.662, 19.02], [0.117, 2.66, 20.963], [5.148, 2.805, 18.807], [7.896, 6.164, 21.151], [4.045, 8.384, 18.525], [5.363, 2.676, 20.962], [6.779, 0.918, 21.443], [2.641, 9.668, 21.15], [7.885, 1.235, 17.057], [5.405, 0.919, 22.91], [0.447, 9.242, 18.372], [5.345, 9.912, 18.792], [8.215, 7.91, 22.97], [5.569, 5.989, 17.495], [7.891, 2.669, 21.156], [2.965, 7.921, 22.968], [8.349, 6.044, 13.962], [4.112, 2.669, 22.548], [7.723, 5.202, 16.642], [1.526, 0.917, 21.444], [7.255, 7.891, 16.215], [2.965, 0.916, 22.969], [1.481, 8.886, 16.715], [0.114, 9.669, 20.957], [5.406, 7.918, 22.914], [6.65, 9.308, 15.104], [9.436, 4.714, 15.377], [2.965, 4.421, 22.978], [4.114, 6.168, 22.547], [8.332, 3.953, 18.136], [5.364, 9.663, 20.955], [6.711, 1.002, 19.209], [8.744, 2.85, 16.134], [4.175, 3.549, 16.835], [0.121, 6.163, 20.964], [1.087, 0.63, 19.097], [0.155, 0.913, 22.917], [7.888, 9.665, 21.161], [6.55, 6.018, 13.65], [5.252, 9.084, 12.844], [1.969, 6.921, 12.727], [10.275, 4.769, 17.224], [1.938, 5.231, 12.282], [0.152, 7.451, 12.426], [9.811, 0.316, 17.335], [7.93, 0.464, 15.066], [5.748, 4.522, 16.37], [9.5, 7.888, 18.085], [9.565, 7.29, 13.908], [9.097, 0.327, 12.537], [4.105, 1.456, 11.69], [1.59, 7.283, 15.835], [6.482, 7.871, 19.255], [4.854, 9.985, 14.353], [6.543, 2.877, 17.253], [10.497, 6.627, 15.241], [3.034, 0.361, 16.24]]}, "structure_after_r2SCAN": {"cell_angstrom": [10.5, 10.5, 28.0], "elements": "Si O Si O O Si Si O Si O O O O Si O Si O O O O Si O Si O O Si Si Si O O O O Si O O Si O O O Si O O O Si O Si O O O O O O O Si Si O O O O O O O Si Si Si O Si O O Si O O Hf Hf Hf Hf Hf O O O Hf Hf O Hf Hf O O O O O O Hf O O O O O O Hf Hf O Hf O O O O O O Hf O O O Hf O Hf O Hf Hf O O O O O Hf O Hf O O O O O Hf Hf O Hf Hf O O O O O O O O Al Al Al O O O O O Al O Al O Sr Al O O O O Sr", "tags": "1111001010010000000001011110000101010010101000101011001100011111111100112221222221112211211212121111121211121212221211212212121212211221211121221111111111111111111", "positions_angstrom": [[7.12, 4.787, 8.83], [6.68, 2.986, 11.436], [10.133, 7.851, 10.776], [6.187, 10.08, 16.629], [0.617, 8.298, 5.513], [5.634, 7.336, 8.194], [5.642, 4.278, 11.034], [6.863, 6.361, 8.644], [-0.016, 1.447, 17.773], [8.092, 10.269, 7.59], [0.619, 5.64, 5.649], [4.86, 7.857, 9.508], [3.835, 1.949, 5.023], [0.667, 4.243, 6.479], [4.625, 6.351, 7.368], [8.202, 0.136, 5.995], [4.425, 3.103, 7.265], [7.179, 9.641, 5.183], [0.771, 4.534, 8.078], [8.822, 2.155, 8.224], [4.677, 1.736, 8.103], [5.719, 4.264, 9.424], [8.435, 2.931, 6.857], [0.367, 9.137, 10.172], [8.751, 3.519, 12.887], [2.582, 4.675, 10.97], [0.834, 2.152, 10.62], [1.352, 7.004, 6.109], [7.817, 1.752, 5.872], [5.42, 7.312, 5.022], [9.778, 3.491, 6.157], [10.416, 6.528, 9.867], [3.579, 0.453, 5.666], [8.91, 8.745, 14.14], [2.006, 3.444, 6.046], [3.656, 8.621, 10.282], [9.753, 10.49, 5.515], [1.272, 7.04, 7.743], [2.854, 7.764, 11.371], [5.799, 8.831, 5.588], [4.383, 9.712, 11.233], [2.869, 7.014, 5.561], [1.61, 3.515, 10.39], [7.788, 0.97, 8.638], [6.238, 1.427, 8.427], [0.658, 9.84, 6.011], [1.409, 1.661, 12.078], [2.009, 0.063, 5.456], [8.26, 4.414, 10.004], [0.725, 9.852, 7.62], [6.759, 9.831, 12.35], [0.064, 0.581, 14.46], [3.978, 0.544, 7.244], [3.627, 3.347, 5.869], [8.313, 3.402, 11.312], [1.015, 1.043, 9.5], [5.976, 8.555, 7.181], [4.214, 4.76, 5.27], [7.401, 4.099, 7.38], [8.617, 8.424, 11.052], [5.622, 4.791, 14.335], [3.983, 1.781, 9.531], [9.224, 10.302, 14.074], [1.101, 5.918, 8.88], [8.073, 9.937, 11.441], [4.054, 4.019, 11.352], [1.243, 9.987, 9.112], [9.733, 2.487, 10.978], [4.566, 9.791, 5.105], [4.319, 6.324, 5.765], [7.976, 0.39, 10.14], [2.489, 5.7, 9.695], [6.509, 4.273, 21.051], [9.096, 2.52, 22.15], [3.846, 9.522, 22.142], [2.124, 4.01, 17.218], [9.098, 9.52, 22.147], [7.949, 0.773, 22.575], [5.1, 6.021, 20.566], [2.378, 6.022, 20.762], [1.262, 4.273, 21.054], [7.363, 6.815, 17.49], [3.612, 4.344, 18.7], [10.381, 2.229, 13.262], [9.095, 6.019, 22.149], [5.14, 4.276, 22.526], [5.834, 7.679, 13.444], [1.085, 4.37, 18.939], [-0.11, 7.775, 22.516], [0.47, 3.622, 14.372], [9.099, 2.163, 18.275], [1.262, 7.773, 21.046], [2.73, 9.4, 9.223], [7.948, 4.273, 22.578], [1.131, 7.614, 18.977], [-0.111, 4.268, 22.523], [6.192, 5.582, 11.722], [1.114, 2.22, 16.917], [4.246, 6.383, 18.612], [-0.017, 5.974, 18.447], [3.965, 0.831, 17.99], [6.511, 7.768, 21.047], [1.942, 5.98, 16.865], [2.375, 2.525, 20.766], [6.437, 4.026, 18.949], [2.312, 7.63, 14.236], [8.542, 5.523, 18.642], [-0.149, 2.515, 20.568], [4.911, 2.665, 18.399], [7.63, 6.019, 20.756], [3.817, 8.267, 18.019], [5.096, 2.531, 20.566], [6.512, 0.773, 21.048], [2.375, 9.524, 20.754], [7.665, 1.102, 16.802], [5.138, 0.774, 22.514], [0.114, 9.131, 18.18], [5.114, 9.752, 18.415], [7.949, 7.766, 22.575], [5.339, 5.841, 17.129], [7.625, 2.524, 20.761], [2.699, 7.776, 22.573], [8.23, 6.001, 13.667], [3.846, 2.524, 22.152], [7.51, 5.06, 16.255], [1.26, 0.772, 21.048], [7.092, 7.692, 15.819], [2.699, 0.771, 22.573], [1.138, 8.746, 16.513], [-0.152, 9.524, 20.562], [5.14, 7.773, 22.519], [6.565, 9.211, 14.81], [9.25, 4.558, 15.016], [2.698, 4.276, 22.583], [3.847, 6.023, 22.152], [8.119, 3.826, 17.755], [5.098, 9.518, 20.559], [6.489, 0.871, 18.83], [8.595, 2.718, 15.772], [3.977, 3.458, 16.457], [-0.145, 6.018, 20.569], [0.856, 0.533, 18.804], [-0.111, 0.768, 22.522], [7.622, 9.52, 20.765], [6.431, 6.001, 13.413], [5.144, 9.056, 12.628], [1.973, 7.032, 12.669], [10.067, 4.642, 16.878], [2.017, 5.336, 12.3], [0.151, 7.454, 12.305], [9.584, 0.187, 17.062], [7.882, 0.346, 14.844], [5.549, 4.388, 15.988], [9.192, 7.789, 17.827], [9.496, 7.181, 13.7], [9.126, 0.229, 12.465], [4.169, 1.526, 11.731], [1.418, 7.197, 15.654], [6.2, 7.739, 18.872], [4.739, 9.951, 14.112], [6.339, 2.73, 16.848], [10.43, 6.448, 14.959], [2.753, -0.072, 15.841]]}, "run_times": ["melt and quench of 2 cells with the learned potential PET-MAD, 64 runs (163 atoms): 3,071 to 5,896 s each on 4 vCPUs (AMD EPYC, Intel Xeon).", "r²SCAN relaxation, 128 runs (163 atoms): 116 to 960 s each on 16 vCPUs (AMD EPYC, Intel Xeon).", "HSE06 single point, 4 runs (163 atoms): 497 to 855 s each on 16 vCPUs (AMD EPYC, Intel Xeon)."]}